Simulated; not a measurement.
{"step": "SiBrN(CH3)2* → N(CH3)2* + SiBr*", "face": "C49-TiSi₂(021)", "about": "Part of a network of reactions for the thermal atomic layer deposition of TiSi2 on itself. The slab was cut from the crystal at rev-vdW-DF2's lattice (a = 3.537, b = 13.585, c = 3.572 Å), and is 8.6 Å thick, with its lowest 56% of atoms held and Si outermost. In rev-vdW-DF2 it had the lowest surface energy, by only 0.1%, of 34 endings of 9 low-index faces that aren't polar, each in its smallest cell, at chemical potentials midway between those of the film's equilibria with its two neighbouring solids. In rev-vdW-DF2's tests of this slab with Cl, CO and an adatom, a finer k-mesh than the energies' moved an energy of adsorption by up to 0.010 eV (0.7%), a wider cell (where the site was the same) by 0.01 eV (0.8%), and more held layers by 0.04 eV (3.3%), where the percentages are of those energies' mean size. By rev-vdW-DF2's static energies this ending would take up more Si even at the film's Si-poor limit, so a lone fragment here binds to a face that would probably be partly covered. The solid TiSi2 of a cycle's reactions is the usual form, against which this one's static energy is -0.015 eV an atom in rev-vdW-DF2. The film is taken to be this form of the crystal, though it may grow in another, or be amorphous.", "method": "Plane-wave PAW DFT in our DFT code. rev-vdW-DF2 made the structures and vibrations, from starts that learned potentials proposed, and r²SCAN+rVV10, optB88-vdW and RPBE are single points on those structures. optB88-vdW is close kin to rev-vdW-DF2, so their agreement shows little, and RPBE has no dispersion, so it binds large fragments too weakly. A star marks what is adsorbed. Each fragment is alone in its cell on a clean face, where a film that grows is crowded and rough. Energies are electronic, with no zero-point energy unless they say so. The slab is Ti30Si60, with its lowest 50 atoms held, in a cell of 1.36 nm² by 25 Å, with a dipole correction. Its k-mesh is 2×2 shifted for structures and 3×3 for energies, which are extrapolated from a Gaussian smearing of 0.2 eV. Each energy had a search for lower electronic states. rev-vdW-DF2's also tested for a magnet, and the other methods have spin only where it found one. Wavenumbers are with the slab held still, so by the reduced mass the stretch of a bond to one of its atoms is too low, by up to about half where that atom is much the lighter. Reactants and products are each at their lowest found, and apart, from runs that aren't among those timed here. Atoms count as bonded within 1.22 times the sum of their covalent radii plus 0.1 Å, and hollows of different stacking aren't told apart.", "search": "The learned potential PET-MAD began 18 scans and 40 guesses with the bonds half made, and refined the lowest, which it also tried at 24 other places. Another learned potential climbed from 32 copies of the lowest tops. DFT tried 4 of the lowest paths, and a lower one may exist. Moves between sites and conformers are taken to be faster than the step. One calculator jumped between all these structures, which is the likely cause of any warning on its trajectory's energy.", "known_errors": ["Against 15 barriers of small molecules on Ru, Rh, Ir and NiAl, derived from measurements (three are those of functionals that match molecular beams, one of them RPBE), the mean absolute error was 0.41 eV (46% of the mean size) in rev-vdW-DF2, 0.50 (55%) in r²SCAN+rVV10, 0.35 (39%) in optB88-vdW and 0.16 (18%) in RPBE. On average rev-vdW-DF2 put the 7 from the gas 0.56 eV (77%) too low, the 5 splittings on the surface 0.29 eV (31%) too low and the 3 recombinations 0.28 eV (22%) too high. In rev-vdW-DF2, 29 differences between them of over 0.2 eV (0.87 on average) were 58% off, and 86% had the right sign. So rev-vdW-DF2 missed our pass mark (0.2 eV and 25%, with differences under 50% off and 85% right in sign). RPBE met it. Trends between faces are barely tested. No measured case had a halogen, a precursor or a large ligand, or was on Mo or a silicide.", "A random 162 steps were searched again on PET-MAD alone, about three times as hard and from another seed. In rev-vdW-DF2 its top was over 0.1 eV lower (about 14% of a typical barrier) in 24, and that much higher in 11. Only 10 of the lower ones were converged saddles that lead to the products, and those were at most 0.5 eV lower.", "As a test of the program alone, VASP made r²SCAN+rVV10 single points on the same structures for 1099 steps of smaller fragments without spin. Its barriers differed from our DFT code's by a mean 0.004 eV (0.6% of their mean size), and by at most 0.03."], "outcome": "The top is a saddle that was converged on DFT's forces, with a negative curvature along its mode. DFT relaxations from its two sides gave the structures before and after it. Those could stop at 0.05 eV/Å, so either may be a shelf and no true minimum.", "top_above_the_reactants_eV": {"rev-vdW-DF2": 0.27, "r²SCAN+rVV10": 0.33, "optB88-vdW": 0.32, "RPBE": 0.21, "range": "0.12 eV, 42% of their mean size (0.06 eV without RPBE)"}, "reaction_energy_eV": {"rev-vdW-DF2": -0.42, "r²SCAN+rVV10": -0.45, "optB88-vdW": -0.35, "RPBE": -0.32, "range": "0.13 eV, 34% of their mean size (0.10 eV without RPBE)", "signs": "agree"}, "rates": {"about": "By transition-state theory, at kT/h over the highest in free energy of the top and the two sides, with no tunnelling, diffusion or count of equivalent paths. Where two fragments meet, a constant is per site, and is to be multiplied by both coverages. The adsorbate's atoms vibrate harmonically on a rigid slab, with imaginary modes and those under 50 cm⁻¹ raised to that, which understates the entropy of what is loosely bound.", "°C": [200, 300, 400], "forward": {"rev-vdW-DF2_zero_point_change_to_the_top_eV": -0.04, "rev-vdW-DF2_prefactor_over_the_top_at_300_°C_per_s": "1.1e+13", "log10_rate_constant_per_s": {"rev-vdW-DF2": [10.6, 11.0, 11.4], "r²SCAN+rVV10": [10.0, 10.5, 11.0], "optB88-vdW": [10.0, 10.6, 11.0], "RPBE": [11.2, 11.6, 11.8], "range": [1.2, 1.1, 0.8], "range_without_RPBE": [0.6, 0.5, 0.4]}}, "backward": {"rev-vdW-DF2_zero_point_change_to_the_top_eV": -0.03, "rev-vdW-DF2_prefactor_over_the_top_at_300_°C_per_s": "1.0e+13", "log10_rate_constant_per_s": {"rev-vdW-DF2": [5.9, 7.2, 8.1], "r²SCAN+rVV10": [5.0, 6.4, 7.4], "optB88-vdW": [6.1, 7.3, 8.2], "RPBE": [7.6, 8.6, 9.3], "range": [2.6, 2.2, 1.9], "range_without_RPBE": [1.1, 0.9, 0.8]}}}, "in_rev-vdW-DF2": {"apart": {"SiBrN(CH3)2*": "N to 1 Si; Si to 2 Si and 1 Ti", "N(CH3)2*": "N to 1 Si and 1 Ti", "SiBr*": "Si to 4 Si and 2 Ti"}, "along_the_path": {"before": {"eV_against_the_top_on_the_structures_mesh": -0.1, "parting_N5–Si10_Å": 1.98, "bonded": "N to 1 Si; Si to 3 Si and 2 Ti"}, "top": {"eV_against_the_top_on_the_structures_mesh": 0.0, "parting_N5–Si10_Å": 2.43, "bonded": "N to 1 Si; Si to 3 Si and 2 Ti"}, "after": {"eV_against_the_top_on_the_structures_mesh": -0.29, "parting_N5–Si10_Å": 3.48, "bonded": "N to 1 Si; Si to 4 Si and 2 Ti"}}, "at_the_top": {"bonds_to_the_slab_Å": {"N5–Si(s)": [1.82], "Si10–Si(s)": [2.56, 2.71, 2.71], "Si10–Ti(s)": [2.66, 2.66]}, "own_bonds_Å": {"C1–N5": 1.47, "N5–C6": 1.47, "Si10–Br11": 2.3}, "bader_charge_e": -0.85, "bader_charges_e": {"C1": 0.31, "N5": -1.37, "C6": 0.31, "Si10": 0.42, "Br11": -0.62}, "work_function_eV": {"clean": 4.95, "with_it": 4.57}, "d_band_centre_of_the_bonded_atoms_when_clean_eV": 1.01, "largest_move_of_a_slab_atom_Å": 0.16, "wavenumbers_cm-1": "118i 37 70 88 109 127 135 189 197 215 276 294 330 394 530 907 1018 1062 1116 1120 1206 1378 1402 1416 1424 1434 1443 2897 2899 2970 2972 3003 3005", "structure_Å": "C1 0.00 0.00 2.70; H2 0.65 0.87 2.93; H3 -0.33 -0.46 3.65; H4 -0.89 0.36 2.16; N5 0.72 -1.00 1.91; C6 1.81 -1.58 2.70; H7 2.27 -2.42 2.16; H8 1.40 -1.96 3.65; H9 2.59 -0.83 2.91; Si10 -0.70 -2.63 0.79; Br11 -1.30 -3.33 2.90; Si(s) 0.92 -0.77 0.11; Ti(s) -1.52 -0.91 -1.07; Ti(s) 1.12 -3.20 -1.07; Si(s) -3.14 -2.90 -0.37; Si(s) -0.62 -5.08 -0.37"}}, "run_times": ["a search for a fragment's poses with the learned potential PET-MAD (101 atoms): 1,340 s on 16 vCPUs (Intel Xeon).", "a search for a step's saddles with the learned potential PET-MAD (101 atoms): 862 s on 16 vCPUs (AMD EPYC).", "rev-vdW-DF2 search for a saddle and its ends in our DFT code, with the learned potential PET-MAD choosing the steps, 2 runs (101 atoms): 463 to 1,554 s each on 16 vCPUs (Intel Xeon).", "rev-vdW-DF2 relaxation of a slab in our DFT code (90 atoms): 52 s on 16 vCPUs (Intel Xeon).", "rev-vdW-DF2 single point on a slab in our DFT code, with a search for lower electronic states, 3 runs (90 to 101 atoms): 31 to 389 s each on 16 vCPUs (AMD EPYC, Intel Xeon).", "r²SCAN+rVV10 single point on a slab in our DFT code, with a search for lower electronic states, 2 runs (90 to 101 atoms): 119 to 246 s each on 16 vCPUs (AMD EPYC).", "optB88-vdW single point on a slab in our DFT code, with a search for lower electronic states, 2 runs (90 to 101 atoms): 33 to 119 s each on 16 vCPUs (AMD EPYC).", "RPBE single point on a slab in our DFT code, with a search for lower electronic states, 2 runs (90 to 101 atoms): 44 to 51 s each on 16 vCPUs (AMD EPYC, Intel Xeon).", "searches for saddles and their ends with a learned potential, and not DFT (101 atoms): 30 s on one shared H100.", "rev-vdW-DF2 force constants of an adsorbate by finite differences in our DFT code, 2 runs (101 atoms): 638 to 1,718 s each on 16 vCPUs (AMD EPYC, Intel Xeon)."]}